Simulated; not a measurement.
{"formula": "DyNi2P2", "space_group": "I4/mmm", "property": "electric field gradients and quadrupole couplings", "method": {"name": "r²SCAN", "program": "our DFT code", "known_error": "In our tests on 74 crystals, 83 quadrupole couplings of various elements lay typically 10% from the measured ones, and within 25% four times in five, though small ones can be far off."}, "notes": ["The gradients are for atoms at rest. Vzz is the tensor's principal value of largest size. A coupling is the size of eQVzz/h, for the isotope's tabulated quadrupole moment Q (Stone, IAEA, INDC(NDS)-0833, 2021).", "The gradient at Ni is less sure than the known error says. In our repeats of gradients over 0.3 × 10²¹ V/m² that passed our other checks, our DFT code's and VASP's sizes differed by over a quarter at 17 of 48 sites of Ni and 12 of 44 of Ir, against 4% of all others.", "In our tests on five metals of lanthanides with 4f in the core, each relaxed in both codes, our DFT code's and VASP's gradients at atoms other than the lanthanide and Pt differed by up to a quarter, and small ones and their asymmetries by more.", "Any hyperfine field from the 4f moments of Dy is left out.", "The remaining notes are on the crystal's structure and ground state.", "Dy is calculated as trivalent, with its 4f electrons held in the core, so their moment and levels are left out. Its PAW file is pslibrary's, regenerated with an added f projector that was set by agreement with VASP."], "caution": "Some of these results are doubtful; see the notes after them.", "structure": {"cell": {"a": 3.857, "c": 9.302}, "sites": [["Dy", "2a", 0, 0, 0], ["Ni", "4d", 0, 0.5, 0.25], ["P", "4e", 0, 0, 0.3759]], "relaxed_in": "r²SCAN", "starting_structure": "a calculated one from the Materials Project"}, "values": {"sites": {"Dy": {"Vzz_1e21_V_per_m2": null}, "Ni": {"Vzz_1e21_V_per_m2": 1.24, "asymmetry": 0.0, "Vzz_axis": "along c", "isotope": "61Ni", "quadrupole_coupling_size_MHz": 4.86, "highest_NQR_line_MHz": 2.43}, "P": {"Vzz_1e21_V_per_m2": 6.32, "asymmetry": 0.0}}}, "ground_state": {"method": "r²SCAN", "program": "our DFT code", "energy_above_hull_meV_per_atom": 0, "magnetic_order_without_4f_moments": "none"}, "notes_on_the_results": {"notes": ["In 10²¹ V/m², Vzz comes out as −3.52 (asymmetry 0.00) at Dy. That isn't given as a value, since the 4f electrons are frozen as a round shell, which leaves out their own gradient.", "By Löwdin's projections, Ni's d orbitals hold 8.94 electrons, and dxy + dx²−y² − (dxz + dyz)/2 − dz² is +0.06, with z along the axis of Vzz. These counts move charge from anions to cations, so they compare only between sites with like neighbours, and to about 0.03 electron. A positive imbalance makes Vzz more positive, but uneven p orbitals, which aren't counted, often outweigh it.", "At P, a coarser mesh of k-points may change the gradient by up to a quarter, or by 0.04 × 10²¹ V/m² where it is small."]}, "run_times": {"this_property": ["Our DFT code, r²SCAN single point with electric field gradients, 2 runs (5 atoms): 17 s (3,087 k-points) and 26 s (5,400 k-points) on 4 vCPUs (AMD EPYC).", "Our DFT code, r²SCAN single point (5 atoms, 1,600 k-points): 13 s on 4 vCPUs (AMD EPYC).", "Together these used 3.7 vCPU-minutes."]}}